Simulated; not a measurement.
{"formula": "RbAg2Br3", "space_group": "Cmcm", "property": "effective masses", "method": {"name": "r²SCAN+rVV10 without spin–orbit coupling or phonons, as the bare bands' conductivity masses, averaged over each edge's carriers at 300 K", "program": "The DFT code and BoltzTraP2 26.3.1", "known_error": "In our tests against HSE06 with spin–orbit coupling, r²SCAN's mean masses were 8% off for the electrons of 12 semiconductors and 13% off for the holes of nine, which were mostly too light."}, "notes": ["A carrier's mass is the harmonic mean over directions.", "The distance to the next band is the least at one k-point, among the states within 0.1 eV of the edge.", "The remaining notes are on the crystal's structure and ground state.", "r²SCAN+rVV10 puts Cu's and Ag's filled d levels too high, so such a compound's gap is typically 1 to 2 eV too narrow, and can close."], "values": {"electron_mass_mₑ": 0.36, "electron_masses_by_direction_mₑ": {"along b": 0.32, "along a": 0.36, "along c": 0.42}, "electron_density_of_states_mass_mₑ": 0.35, "effective_density_of_conduction_states_at_300_K_per_cm3": 5.3e+18, "conduction_bottom_at": "Γ", "distance_to_the_next_conduction_band_eV": 1.61, "hole_mass_mₑ": 1.5, "hole_masses_by_direction_mₑ": {"along a": 0.76, "along b": 2.1, "along c": 6.1}, "hole_density_of_states_mass_mₑ": 2.0, "effective_density_of_valence_states_at_300_K_per_cm3": 7.1e+19, "valence_top_at": "Γ", "distance_to_the_next_valence_band_eV": 0.16}, "structure": {"cell": {"a": 10.034, "b": 13.369, "c": 5.64}, "sites": [["Rb", "4c", 0, 0.2175, 0.25], ["Ag", "8e", 0.3094, 0, 0], ["Br", "4c", 0, 0.6139, 0.25], ["Br", "8g", 0.1969, 0.8553, 0.25]], "relaxed_in": "r²SCAN+rVV10", "starting_structure": "a calculated one from the Alexandria database"}, "ground_state": {"method": "r²SCAN+rVV10", "program": "dft", "energy_above_hull_meV_per_atom": 40, "magnetic_order": "none"}, "run_times": {"this_property": ["r²SCAN+rVV10 single point with band energies, 6 runs (12 atoms, 32 k-points): from 12 s (bands at 33 k-points) to 28 s (bands at 320 k-points) on 16 vCPUs (Intel Xeon), summing to 1.7 min.", "BoltzTraP2, band interpolation and Boltzmann transport (12 atoms, 7 bands, 371 irreducible k-points): 15 s on 4 vCPUs (AMD EPYC).", "Together these used 28 vCPU-minutes."]}}